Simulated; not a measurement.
{"formula": "Sr2GaRuO6", "space_group": "Fm-3m", "property": "lattice thermal conductivity", "of": {"temperature_K": 300}, "method": {"name": "harmonic phonons by finite displacements in r²SCAN", "program": "Our DFT code for the forces and phonopy 4.13 for the interpolation, with our own scripts for the force constants and sums", "known_error": "In our tests of r²SCAN, 11 of 136 crystals with a measured structure had an imaginary mode, and in 7 crystals whose lowest mode was at 20i to 73i cm⁻¹, VASP's lay within 9 cm⁻¹ of it."}, "notes": ["Its magnetic state has less symmetry than its space group, as has any distortion that comes with it, which can split modes, and where it makes two kinds of one named point, the softer is listed.", "The remaining notes are on the crystal's structure and ground state.", "r²SCAN can choose the wrong magnetic order, or give one to a crystal that really has none."], "caution": "Some of these results are doubtful; see the notes after them.", "values": {"conductivity_W_per_m_K": null}, "structure": {"cell": {"a": 7.804}, "sites": [["Sr", "8c", 0.25, 0.25, 0.25], ["Ga", "4a", 0, 0, 0], ["Ru", "4b", 0.5, 0.5, 0.5], ["O", "24e", 0.2511, 0, 0]], "relaxed_in": "r²SCAN", "starting_structure": "a calculated one from the Alexandria database"}, "ground_state": {"method": "r²SCAN", "program": "our DFT code", "energy_above_hull_meV_per_atom": 0, "magnetic_order": "antiferromagnetic"}, "notes_on_the_results": {"notes": ["No conductivity was calculated, since the Boltzmann equation needs every phonon to be real.", "There are imaginary modes at 3 of the 4 wavevectors that were calculated. The lowest calculated mode is 108i cm⁻¹ at Γ. It has 100% of its kinetic energy on O. O moves furthest. So the crystal would distort at 0 K, unless zero-point motion prevents it. Heat can make such a structure stable, which harmonic phonons can't show.", "The remaining notes are on the crystal's structure and ground state.", "Without a U, the gap in r²SCAN of a compound with moments on an open d shell can be several times too narrow.", "The ground state leaves out spin–orbit coupling, which is strong on Ru, and can change or remove the moments, and with them the order and any gap."]}, "run_times": {"this_property": ["Our DFT code, r²SCAN single point, 30 runs (spin-polarised): from 19 s (20 atoms, 256 k-points) to 2.0 min (40 atoms, 128 k-points) on 16 vCPUs (Intel Xeon), summing to 35 min.", "Our DFT code, PBEsol+U single point, 3 runs (20 atoms, spin-polarised): from 9 s (36 k-points) to 39 s (256 k-points) on 4 vCPUs (Intel Xeon), summing to 73 s.", "Our DFT code, PBEsol+U relaxation (20 atoms, 72 k-points, spin-polarised, 5 steps): 12 s on 16 vCPUs (Intel Xeon).", "Our DFT code, PBEsol+U single point with band energies (20 atoms, 150 k-points, bands at 80 k-points, spin-polarised): 27 s on 16 vCPUs (Intel Xeon).", "Our DFT code, PBEsol+U single point with band energies (20 atoms, 150 k-points, bands at 19 k-points, spin-polarised): 33 s on 4 vCPUs (Intel Xeon).", "Our DFT code, PBEsol+U DFPT permittivity and Born charges with their ground state (20 atoms, 96 k-points, further k-points of its own for the field's response, spin-polarised): 2.0 min on 16 vCPUs (Intel Xeon).", "phonopy, phonon spectrum and thermal properties from given force constants (10 atoms): 3 s on 4 vCPUs (Intel Xeon).", "phonopy, phonon density of states from given force constants (10 atoms): 2 s on 4 vCPUs (Intel Xeon).", "Together these used 10 vCPU-hours."]}}